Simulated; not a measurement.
{"formula": "BaSb2O4", "space_group": "C2/m", "property": "relaxed structure and formation energy", "method": {"name": "r²SCAN+rVV10", "program": "dft", "known_error": "On layered crystals in our tests, it missed measured formation enthalpies by 0.08 eV per atom and volumes by 1.9% on average. Its competing phases and elements may have used any of our builds. Put on one zero, their energies agreed within 0.13 meV per atom in nine of ten, but about one magnetic run in fifty ended in another state."}, "notes": ["The values with spin–orbit coupling rest on a further run, with no atom moved. All the others leave it out.", "The hull is built from a list of measured and predicted phases of these elements, in the same method. Most of those were relaxed by a learned potential and then loosely by DFT, which in a few left the potential's cell as it was.", "A label such as Sb1 counts that element's sites, in the structure's order.", "The formation energy is relative to bcc Ba, rhombohedral Sb and O₂ molecules.", "Our list of phases has no other structure of this formula, so none was compared.", "The gap in r²SCAN+rVV10 is typically 20 to 30% too narrow, by our tests."], "values": {"formation_energy_eV_per_atom": -2.016, "energy_above_hull_meV_per_atom": 7, "cohesive_energy_eV_per_atom": 4.76, "band_gap_eV": 3.27, "gap_is_direct": false, "least_direct_gap_eV": 3.37, "density_g_per_cm3": 5.11, "volume_Å3_per_atom": 20.64, "magnetic_order": "none", "formation_energy_with_spin_orbit_eV_per_atom": -2.007, "band_gap_with_spin_orbit_eV": 3.27, "least_direct_gap_with_spin_orbit_eV": 3.37, "dimensions_of_bonding": 2, "is_polar": false, "nearest_neighbours_Å": {"Sb–O": 1.91, "Ba–O": 2.66}, "neighbours": {"Ba": "7 O at 2.66 to 2.92 Å [1 more O at 3.67 Å]", "Sb1 and Sb2": "4 O at 1.91 to 2.22 Å [SbO₄, all to one side, with angles of 73 to 147°]", "O1": "3 Sb (1 at 2.03 and 2 at 2.21 Å)", "O2 and O3": "1 Sb at 1.91 to 1.92 Å and 3 Ba at 2.66 to 2.77 Å", "O4": "3 Sb (1 at 2.03 and 2 at 2.22 Å) and 1 Ba at 2.92 Å"}, "shortest_distances_of_other_pairs_Å": {"Sb–Sb": 3.38, "Ba–Sb": 3.73}, "lowest_mixture_of_other_formulas": [{"formula": "BaSb2O6", "space_group": "P-31m", "share_of_atoms": 0.551, "formation_energy_eV_per_atom": -2.128, "structure_is_from": "the Materials Project"}, {"formula": "Ba2Sb2O5", "space_group": "Pnma", "share_of_atoms": 0.367, "formation_energy_eV_per_atom": -2.316, "structure_is_from": "the Materials Project"}, {"formula": "Sb", "share_of_atoms": 0.082}], "energy_above_that_mixture_meV_per_atom": 7}, "structure": {"cell": {"a": 19.616, "b": 4.231, "c": 7, "beta": 95.86}, "sites": [["Ba", "4i", 0.2485, 0, 0.2486], ["Sb", "4i", 0.0901, 0, 0.7978], ["Sb", "4i", 0.4104, 0, 0.5788], ["O", "4i", 0.0959, 0, 0.5105], ["O", "4i", 0.185, 0, 0.8947], ["O", "4i", 0.3153, 0, 0.6173], ["O", "4i", 0.398, 0, 0.2879]], "relaxed_in": "r²SCAN+rVV10", "before_relaxation": {"source": "a guess, made by putting other elements into another crystal's structure, and relaxing or resizing it with learned potentials", "space_group": "C2/m", "cell": {"a": 20.607, "b": 4.223, "c": 7.003, "beta": 99.21}, "sites": [["Ba", "4i", 0.2486, 0, 0.2485], ["Sb", "4i", 0.0946, 0, 0.7692], ["Sb", "4i", 0.405, 0, 0.611], ["O", "4i", 0.1012, 0, 0.4823], ["O", "4i", 0.1859, 0, 0.8835], ["O", "4i", 0.3128, 0, 0.6264], ["O", "4i", 0.3959, 0, 0.3176]]}}, "notes_on_the_results": {"notes": ["DFT reaches this structure both by itself and after a learned potential has taken the relaxation's first steps. No distortion of lower symmetry was looked for, except any that an order of spins or orbitals brings, so the crystal may be unstable against one.", "Through its 7 O, Ba shares edges with 6 Ba and 3 Sb, and corners with 3 Sb. Through its 4 O, Sb1 shares edges with 2 Ba and 2 Sb, and corners with 1 Ba and 2 Sb (Sb–O–Sb 145°). Through its 4 O, Sb2 shares edges with 1 Ba and 2 Sb, and corners with 2 Ba and 2 Sb (Sb–O–Sb 147°).", "The strongest bonds, judged by their lengths, form layers, and the shortest contact between those is O–O at 3.75 Å.", "No moments survive from a start with parallel spins.", "The band gap is indirect, from a point near k = (1, 0.33, 0) to the zone-boundary point k = (1, 0, −0.5). The least direct gap lies at the zone-boundary point k = (1, 0, −0.5). Here k is in the reciprocal axes of the conventional cell."]}, "run_times": {"relaxation_and_ground_state": ["The learned potential PET-MAD, first guess at the structure, which DFT may not use (14 atoms): 20 s on 4 vCPUs (AMD EPYC).", "r²SCAN+rVV10 single point, 3 runs (14 atoms): from 13 s (25 k-points) to 18 s (36 k-points, spin-polarised) on 4 vCPUs (AMD EPYC), summing to 45 s.", "r²SCAN+rVV10 relaxation, 5 runs (14 atoms): from 6 s (36 k-points, 2 steps) to 18 s (36 k-points, 12 steps) on 16 vCPUs (AMD EPYC), summing to 54 s.", "r²SCAN+rVV10 single point with band energies, 2 runs (14 atoms, 36 k-points): 9 s (bands at 87 k-points) and 11 s (bands at 60 k-points) on 16 vCPUs (AMD EPYC).", "r²SCAN+rVV10+SOC single point with band energies (14 atoms, 25 k-points, bands at 12 k-points): 18 s on 16 vCPUs (AMD EPYC).", "Together these used 29 vCPU-minutes."]}}